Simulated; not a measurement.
{"subject": "Diffusion of Y along the Σ5 (310)[001] symmetric tilt boundary of Ir (fcc)", "series": ["Solutes and the host's own atoms diffusing along the Σ5 (310)[001] symmetric tilt boundary of Ir (fcc), in which the moving element changes", "Diffusion of Y along grain boundaries of Ir (fcc), in which the boundary changes", "Diffusion of Y along the Σ5 (310)[001] symmetric tilt boundary of metals, in which the host changes"], "method": "Plane-wave PAW r²SCAN, at a cutoff of 570 eV, with no spin–orbit coupling, zero-point energy, tunnelling or entropy. The periodic cell has 176 sites and one defect, 9.8 Å from its images. Its size is fixed, as are the atoms at its second boundary, 13.8 Å away. The perfect crystal's cell has 108 sites, and meshes that are about as dense. A learned potential proposed the defect's forms and the hops between them, some of several atoms at once, within about 4.5 Å of the boundary. An optimiser of ours then relaxed on r²SCAN's forces the forms that might be lowest, and the forms and saddles of the lowest routes, aiming at 0.03 eV/Å, on 4 k-points and with a Gaussian smearing of 0.25 eV. Those runs had no spin. It passed by those of the host's hops that the potential, corrected by the case's DFT results, put about 0.3 eV or more under their route's top. For some lesser hop it found only a path that stays under the route's top, and no saddle. Hops in which atoms pass from site to site in a ring round the cell were left out. Each relaxed hop was traced from end to end, in steps that move no atom by more than about 1 Å, so a short one may have no points but its ends and its top. No frequencies were calculated. Each energy is a single point on 23 k-points, with a search for lower electronic states, extrapolated from a smearing of 0.15 eV. There the program solves a few k-points and interpolates to the rest, and the search's trials take a coarser mesh. The other methods are such single points on r²SCAN's deciding structures, on 23 k-points, scaled to their own volume of Ir: PBEsol (330 eV, lengths × 0.9959) and RPBE (330 eV, lengths × 1.011). Lengths, charges and moments are r²SCAN's. A route is a chain of hops that carries Y on without end, at least partly along the named direction, and its migration barrier is its highest point over that defect's lowest form. A guest and its vacancy or extra atom travel together, within about half the cell's width, so routes on which they part are left out. Each activation energy counts from the lowest state in its own cell, so where the boundary binds the mover it can have a higher one than the crystal and still carry more. An activation energy adds the cost of forming that defect from the lowest state of Y in the same cell, with the host's atoms taken from or given to the perfect crystal.", "known_errors": "In random cases without a gap, a second search, twice as hard and on another potential, changed the easiest direction's value by 0.03 eV on average (2% of the mean value), and by over 0.1 eV in 4 of 32, and the other direction's by 0.02 eV on average (1% of the mean value), and by over 0.1 eV in 3 of 32. In tests, mostly of metals' grain boundaries, a new search in a cell of about twice the area changed the easiest direction's value by 0.15 eV on average (8% of the mean value), and by over 0.1 eV in 7 of 12, and the other direction's by 0.13 eV on average (6% of the mean value), and by over 0.1 eV in 3 of 11. One ordered boundary or interface at 0 K isn't a real one, which is more disordered and has many routes.", "lab_check": "This sort missed its lab check, of activation energies in metals. Differences between guests in one metal were off by 0.41 eV, or 148% of their measured size. Differences between metals' self-diffusion were off by 0.50 eV, or 54% of their measured size. Most guests' measurements are of the triple product, which includes segregation, and were compared with the route's top over the guest in the perfect crystal. The median of three of our higher-energy boundaries stood for a polycrystal. Each was taken in its easiest direction, though a real polycrystal needs the harder ones too.", "clean_boundary": {"method": "r²SCAN", "crystal": "fcc", "sigma": 5, "disorientation_deg": 36.87, "energy_J_m2": 1.66, "excess_volume_A": 0.41, "work_of_separation_J_m2": 5.01, "roomiest_hole_radius_A": 2.13, "roomiest_hole_radius_in_the_bulk_A": 1.92, "repeat_in_coincidence_cells": 1, "found_by": "A search of 1,660 trials on interatomic potentials, ranked by the learned PET-MAD, varied the grains' slide, the boundary's number of atoms and its repeat, at the crystal's composition. r²SCAN relaxed the lowest candidates, and this is the lowest of those that ended soundly, or the simplest that ties with it."}, "in_the_perfect_crystal": [{"defect": "Y on a site", "searched": {"PET-MAD": {"starts": 5, "forms": 1}, "r²SCAN": {"forms": 1}}, "forms": [{"form": "A", "Y": {"neighbours_A": {"Ir": [2.78, 2.78, 2.78, 2.78, 2.78, 2.78, 2.78, 2.78, 2.78, 2.78, 2.78, 2.78]}, "next_atom_beyond_those_A": 3.82, "Voronoi_volume_A3": 15.2, "from_the_nearest_Ir_site_A": 0.0, "Bader_charge_e": 1.62}, "over_the_lowest_form_eV": {"r²SCAN": 0.0}}], "lowest_form_over_the_lowest_state_of_Y_here_eV": {"r²SCAN": 0.0, "PBEsol": 0.0, "RPBE": 0.0}}, {"defect": "Y in place of Ir, with one Ir vacancy", "searched": {"PET-MAD": {"starts": 20, "forms": 5, "paths": 14}, "r²SCAN": {"forms": 2, "paths": 2}}, "forms": [{"form": "A", "Y": {"neighbours_A": {"Ir": [2.71, 2.71, 2.71, 2.71, 2.79, 2.79, 2.9, 2.9, 2.9, 2.9, 3.0]}, "next_atom_beyond_those_A": 3.58, "Voronoi_volume_A3": 17.3, "from_the_nearest_Ir_site_A": 0.29, "Bader_charge_e": 1.67}, "emptiest_Ir_site_before_it_was_emptied": {"neighbours_A": {"Ir": [2.72, 2.72, 2.72, 2.72, 2.72, 2.72, 2.72, 2.72, 2.72, 2.72, 2.72, 2.72]}, "next_atom_beyond_those_A": 3.84, "Voronoi_volume_A3": 14.2}, "nearest_atom_to_that_site_now_A": 2.43, "Y_to_that_A": 2.43, "over_the_lowest_form_eV": {"r²SCAN": 0.0}}, {"form": "B", "Y": {"neighbours_A": {"Ir": [2.78, 2.78, 2.78, 2.78, 2.78, 2.79, 2.79, 2.79, 2.79, 2.79, 2.8, 2.8]}, "next_atom_beyond_those_A": 3.82, "Voronoi_volume_A3": 15.3, "from_the_nearest_Ir_site_A": 0.02, "Bader_charge_e": 1.63}, "emptiest_Ir_site_before_it_was_emptied": {"neighbours_A": {"Ir": [2.72, 2.72, 2.72, 2.72, 2.72, 2.72, 2.72, 2.72, 2.72, 2.72, 2.72, 2.72]}, "next_atom_beyond_those_A": 3.84, "Voronoi_volume_A3": 14.2}, "nearest_atom_to_that_site_now_A": 2.63, "Y_to_that_A": 4.69, "over_the_lowest_form_eV": {"r²SCAN": 0.52}}], "lowest_form_over_the_lowest_state_of_Y_here_eV": {"r²SCAN": 1.2, "PBEsol": 1.44, "RPBE": 1.13}, "main_hops": [{"hop": 1, "between_forms": ["A", "A"], "atoms_that_move_A": [["Y", 2.14]], "Y_at_the_top": {"neighbours_A": {"Ir": [2.57, 2.57, 2.57, 2.57]}, "next_atom_beyond_those_A": 3.03, "Voronoi_volume_A3": 18.9, "Bader_charge_e": 1.68}, "top_over_its_two_ends_eV": {"r²SCAN": [0.85, 0.85]}, "top_over_the_lowest_form_eV": {"r²SCAN": 0.85}}, {"hop": 2, "between_forms": ["A", "B"], "atoms_that_move_A": [["Ir", 2.6]], "Ir_at_the_top": {"neighbours_A": {"Ir": [2.47, 2.48, 2.5, 2.52]}, "next_atom_beyond_those_A": 2.83, "Voronoi_volume_A3": 17.8, "Bader_charge_e": 0.0}, "top_over_its_two_ends_eV": {"r²SCAN": [2.49, 1.97]}, "top_over_the_lowest_form_eV": {"r²SCAN": 2.49}}], "lowest_route_in_any_direction": {"hops_in_a_repeat": 7, "repeat_A": 2.72, "highest_hop": 2, "migration_barrier_eV": {"r²SCAN": 2.49, "PBEsol": 2.62, "RPBE": 2.33}}}, {"defect": "Y as an interstitial, or on a site beside an interstitial Ir atom", "not_calculated": "The learned potential put this defect's forms, and any routes that it found, over 1 eV above another's."}], "at_the_boundary": [{"defect": "Y on a site", "searched": {"PET-MAD": {"starts": 23, "forms": 7}, "r²SCAN": {"forms": 1}}, "forms": [{"form": "A", "Y": {"height_A": 0.63, "neighbours_A": {"Ir": [2.82, 2.82, 2.83, 2.83, 2.96, 3.01, 3.01, 3.02, 3.02, 3.05, 3.17, 3.21, 3.21, 3.28]}, "next_atom_beyond_those_A": 3.73, "Voronoi_volume_A3": 18.6, "from_the_nearest_Ir_site_A": 0.5, "Bader_charge_e": 1.76}, "over_the_lowest_form_eV": {"r²SCAN": 0.0}}], "lowest_form_over_the_lowest_state_of_Y_here_eV": {"r²SCAN": 0.0, "PBEsol": 0.0, "RPBE": 0.0}}, {"defect": "Y in place of Ir, with one Ir vacancy", "searched": {"PET-MAD": {"starts": 169, "forms": 159, "paths": 390}, "r²SCAN": {"forms": 14, "paths": 8, "further_tops_looked_at": 3}}, "forms": [{"form": "A", "Y": {"height_A": 0.64, "neighbours_A": {"Ir": [2.82, 2.83, 2.83, 2.84, 2.95, 3.02, 3.02, 3.02, 3.05, 3.08, 3.18, 3.2, 3.2, 3.25]}, "next_atom_beyond_those_A": 3.75, "Voronoi_volume_A3": 18.6, "from_the_nearest_Ir_site_A": 0.5, "Bader_charge_e": 1.77}, "emptiest_Ir_site_before_it_was_emptied": {"height_A": 4.19, "neighbours_A": {"Ir": [2.68, 2.7, 2.7, 2.7, 2.7, 2.7, 2.71, 2.72, 2.72, 2.73, 2.75, 2.75]}, "next_atom_beyond_those_A": 3.76, "Voronoi_volume_A3": 14.1}, "nearest_atom_to_that_site_now_A": 2.56, "Y_to_that_A": 5.18, "over_the_lowest_form_eV": {"r²SCAN": 0.0}}, {"form": "B", "Y": {"height_A": 0.6, "neighbours_A": {"Ir": [2.82, 2.85, 2.85, 2.9, 2.97, 2.98, 3.02, 3.02, 3.05, 3.07, 3.15, 3.18, 3.18, 3.25]}, "next_atom_beyond_those_A": 3.79, "Voronoi_volume_A3": 18.7, "from_the_nearest_Ir_site_A": 0.52, "Bader_charge_e": 1.78}, "emptiest_Ir_site_before_it_was_emptied": {"height_A": 2.91, "neighbours_A": {"Ir": [2.66, 2.67, 2.7, 2.7, 2.72, 2.72, 2.73, 2.73, 2.73, 2.73, 2.74, 2.74]}, "next_atom_beyond_those_A": 3.81, "Voronoi_volume_A3": 14.2}, "nearest_atom_to_that_site_now_A": 2.37, "Y_to_that_A": 4.77, "over_the_lowest_form_eV": {"r²SCAN": 0.05}}, {"form": "C", "Y": {"height_A": 0.62, "neighbours_A": {"Ir": [2.82, 2.82, 2.83, 2.83, 2.96, 3.01, 3.01, 3.02, 3.02, 3.05, 3.17, 3.2, 3.2, 3.28]}, "next_atom_beyond_those_A": 3.85, "Voronoi_volume_A3": 18.6, "from_the_nearest_Ir_site_A": 0.51, "Bader_charge_e": 1.76}, "emptiest_Ir_site_before_it_was_emptied": {"height_A": 1.09, "neighbours_A": {"Ir": [2.72, 2.72, 2.72, 2.74, 2.74, 2.74, 2.77, 2.77, 2.78, 2.78]}, "next_atom_beyond_those_A": 3.46, "Voronoi_volume_A3": 16.6}, "nearest_atom_to_that_site_now_A": 2.6, "Y_to_that_A": 3.65, "over_the_lowest_form_eV": {"r²SCAN": 0.46}}, {"form": "D", "Y": {"height_A": 0.61, "neighbours_A": {"Ir": [2.82, 2.82, 2.82, 2.82, 2.92, 3.02, 3.03, 3.03, 3.03, 3.03, 3.2, 3.2, 3.21]}, "next_atom_beyond_those_A": 3.72, "Voronoi_volume_A3": 19.0, "from_the_nearest_Ir_site_A": 0.52, "Bader_charge_e": 1.76}, "emptiest_Ir_site_before_it_was_emptied": {"height_A": 1.09, "neighbours_A": {"Ir": [2.72, 2.72, 2.72, 2.74, 2.74, 2.74, 2.77, 2.77, 2.78, 2.78]}, "next_atom_beyond_those_A": 3.46, "Voronoi_volume_A3": 16.6}, "nearest_atom_to_that_site_now_A": 2.66, "Y_to_that_A": 3.31, "over_the_lowest_form_eV": {"r²SCAN": 0.54}}, {"form": "E", "Y": {"height_A": 2.34, "neighbours_A": {"Ir": [2.75, 2.8, 2.84, 2.88, 2.93, 3.03, 3.08, 3.12, 3.15, 3.26, 3.35, 3.36]}, "next_atom_beyond_those_A": 3.66, "Voronoi_volume_A3": 21.5, "from_the_nearest_Ir_site_A": 0.71, "Bader_charge_e": 1.78}, "emptiest_Ir_site_before_it_was_emptied": {"height_A": 1.09, "neighbours_A": {"Ir": [2.72, 2.72, 2.72, 2.74, 2.74, 2.74, 2.77, 2.77, 2.78, 2.78]}, "next_atom_beyond_those_A": 3.46, "Voronoi_volume_A3": 16.6}, "nearest_atom_to_that_site_now_A": 2.22, "Y_to_that_A": 2.22, "host_atoms_well_off_their_sites": 2, "over_the_lowest_form_eV": {"r²SCAN": 2.01}}, {"form": "F", "Y": {"height_A": 0.96, "neighbours_A": {"Ir": [2.71, 2.84, 2.95, 2.95, 2.99, 3.01, 3.04, 3.04]}, "next_atom_beyond_those_A": 3.35, "Voronoi_volume_A3": 22.2, "from_the_nearest_Ir_site_A": 0.35, "Bader_charge_e": 1.8}, "emptiest_Ir_site_before_it_was_emptied": {"height_A": 2.91, "neighbours_A": {"Ir": [2.66, 2.67, 2.7, 2.7, 2.72, 2.72, 2.73, 2.73, 2.73, 2.73, 2.74, 2.74]}, "next_atom_beyond_those_A": 3.81, "Voronoi_volume_A3": 14.2}, "nearest_atom_to_that_site_now_A": 2.6, "Y_to_that_A": 2.6, "host_atoms_well_off_their_sites": 2, "over_the_lowest_form_eV": {"r²SCAN": 2.08}}, {"form": "G", "Y": {"height_A": 2.51, "neighbours_A": {"Ir": [2.78, 2.81, 2.81, 2.88, 2.89, 2.91, 2.93, 3.01, 3.02, 3.06, 3.1, 3.12, 3.17]}, "next_atom_beyond_those_A": 3.78, "Voronoi_volume_A3": 18.1, "from_the_nearest_Ir_site_A": 0.45, "Bader_charge_e": 1.74}, "emptiest_Ir_site_before_it_was_emptied": {"height_A": 2.32, "neighbours_A": {"Ir": [2.63, 2.63, 2.7, 2.7, 2.71, 2.71, 2.72, 2.72, 2.72, 2.75, 2.75]}, "next_atom_beyond_those_A": 3.46, "Voronoi_volume_A3": 14.8}, "nearest_atom_to_that_site_now_A": 2.32, "Y_to_that_A": 4.5, "host_atoms_well_off_their_sites": 4, "over_the_lowest_form_eV": {"r²SCAN": 2.18}}, {"form": "H", "Y": {"height_A": 2.39, "neighbours_A": {"Ir": [2.78, 2.8, 2.85, 2.88, 2.9, 2.98, 2.99, 3.09, 3.1, 3.12, 3.19, 3.24, 3.37]}, "next_atom_beyond_those_A": 3.68, "Voronoi_volume_A3": 19.7, "from_the_nearest_Ir_site_A": 0.62, "Bader_charge_e": 1.77}, "emptiest_Ir_site_before_it_was_emptied": {"height_A": 1.09, "neighbours_A": {"Ir": [2.72, 2.72, 2.72, 2.74, 2.74, 2.74, 2.77, 2.77, 2.78, 2.78]}, "next_atom_beyond_those_A": 3.46, "Voronoi_volume_A3": 16.6}, "nearest_atom_to_that_site_now_A": 2.29, "Y_to_that_A": 2.29, "host_atoms_well_off_their_sites": 3, "over_the_lowest_form_eV": {"r²SCAN": 2.49}}], "lowest_form_over_the_lowest_state_of_Y_here_eV": {"r²SCAN": 1.17, "PBEsol": 1.45, "RPBE": 1.15}, "main_hops": [{"hop": 1, "between_forms": ["E", "F"], "atoms_that_move_A": [["Y", 2.05]], "Y_at_the_top": {"height_A": 1.66, "neighbours_A": {"Ir": [2.66, 2.77, 2.8, 2.91, 2.93, 3.21, 3.25]}, "next_atom_beyond_those_A": 3.46, "Voronoi_volume_A3": 23.5, "Bader_charge_e": 1.81}, "top_over_its_two_ends_eV": {"r²SCAN": [0.29, 0.22]}, "top_over_the_lowest_form_eV": {"r²SCAN": 2.3}}, {"hop": 2, "between_forms": ["H", "E"], "atoms_that_move_A": [["Ir", 1.72]], "Ir_at_the_top": {"height_A": 1.86, "neighbours_A": {"Ir": [2.49, 2.54, 2.62, 2.66, 2.73, 2.86, 2.96]}, "next_atom_beyond_those_A": 3.2, "Voronoi_volume_A3": 17.8, "Bader_charge_e": -0.01}, "top_over_its_two_ends_eV": {"r²SCAN": [0.5, 0.98]}, "top_over_the_lowest_form_eV": {"r²SCAN": 2.99}}, {"hop": 3, "between_forms": ["G", "H"], "atoms_that_move_A": [["Ir", 2.51]], "Ir_at_the_top": {"height_A": 0.06, "neighbours_A": {"Ir": [2.57, 2.61, 2.64, 2.71, 2.74, 2.98, 3.04], "Y": [2.9]}, "next_atom_beyond_those_A": 3.25, "Voronoi_volume_A3": 18.3, "Bader_charge_e": -0.1}, "top_over_its_two_ends_eV": {"r²SCAN": [0.89, 0.57]}, "top_over_the_lowest_form_eV": {"r²SCAN": 3.07}}, {"hop": 4, "between_forms": ["D", "C"], "atoms_that_move_A": [["Y", 3.27]], "Y_at_the_top": {"height_A": 0.3, "neighbours_A": {"Ir": [2.55, 2.55, 2.67, 2.67, 2.87, 3.04, 3.19]}, "next_atom_beyond_those_A": 3.48, "Voronoi_volume_A3": 21.7, "Bader_charge_e": 1.7}, "top_over_its_two_ends_eV": {"r²SCAN": [2.57, 2.65]}, "top_over_the_lowest_form_eV": {"r²SCAN": 3.1}}], "lowest_route_along_[001]": {"hops_in_a_repeat": 16, "repeat_A": {"[001]": 3.84, "[1-30]": 0.0}, "highest_hop": 3, "migration_barrier_eV": {"r²SCAN": 3.07, "PBEsol": 3.05, "RPBE": 2.79}}, "lowest_route_along_[1-30]": {"hops_in_a_repeat": 10, "repeat_A": {"[001]": 0.0, "[1-30]": 6.08}, "highest_hop": 4, "migration_barrier_eV": {"r²SCAN": 3.1, "PBEsol": 3.17, "RPBE": 2.81}}}, {"defect": "Y as an interstitial, or on a site beside an interstitial Ir atom", "searched": {"PET-MAD": {"starts": 139, "forms": 93, "paths": 1386}, "r²SCAN": {"forms": 21, "paths": 15, "further_tops_looked_at": 16}}, "forms": [{"form": "A", "Y": {"height_A": 0.64, "neighbours_A": {"Ir": [2.83, 2.83, 2.85, 2.94, 2.96, 3.0, 3.01, 3.04, 3.09, 3.09, 3.15, 3.2, 3.24, 3.29]}, "next_atom_beyond_those_A": 3.74, "Voronoi_volume_A3": 19.0, "from_the_nearest_Ir_site_A": 0.51, "Bader_charge_e": 1.78}, "Ir_atom_farthest_off_a_site": {"height_A": 1.29, "neighbours_A": {"Ir": [2.48, 2.5, 2.51, 2.61, 2.64, 2.64, 2.68, 2.78, 3.1, 3.12]}, "next_atom_beyond_those_A": 3.63, "Voronoi_volume_A3": 15.1, "from_the_nearest_Ir_site_A": 1.49}, "Y_to_that_A": 4.78, "host_atoms_well_off_their_sites": 4, "over_the_lowest_form_eV": {"r²SCAN": 0.0}}, {"form": "B", "Y": {"height_A": 2.48, "neighbours_A": {"Ir": [2.83, 2.84, 2.84, 2.86, 2.86, 2.9, 2.9, 3.06, 3.07, 3.07, 3.14, 3.19, 3.19]}, "next_atom_beyond_those_A": 3.63, "Voronoi_volume_A3": 18.4, "from_the_nearest_Ir_site_A": 0.49, "Bader_charge_e": 1.76}, "Ir_atom_farthest_off_a_site": {"height_A": 1.12, "neighbours_A": {"Ir": [2.48, 2.51, 2.58, 2.63, 2.66, 2.71, 2.77, 2.86, 3.06], "Y": [2.86]}, "next_atom_beyond_those_A": 3.32, "Voronoi_volume_A3": 15.2, "from_the_nearest_Ir_site_A": 1.59}, "Y_to_that_A": 2.86, "host_atoms_well_off_their_sites": 4, "over_the_lowest_form_eV": {"r²SCAN": 0.07}}, {"form": "C", "Y": {"height_A": 0.53, "neighbours_A": {"Ir": [2.85, 2.86, 2.88, 2.89, 2.97, 2.99, 2.99, 3.0, 3.08, 3.11, 3.14, 3.15, 3.21]}, "next_atom_beyond_those_A": 3.64, "Voronoi_volume_A3": 19.2, "from_the_nearest_Ir_site_A": 0.81, "Bader_charge_e": 1.78}, "Ir_atom_farthest_off_a_site": {"height_A": 0.96, "neighbours_A": {"Ir": [2.47, 2.52, 2.53, 2.56, 2.57, 2.6, 2.62, 2.66, 2.74]}, "next_atom_beyond_those_A": 3.52, "Voronoi_volume_A3": 14.2, "from_the_nearest_Ir_site_A": 1.71}, "Y_to_that_A": 4.52, "host_atoms_well_off_their_sites": 6, "over_the_lowest_form_eV": {"r²SCAN": 1.96}}, {"form": "D", "Y": {"height_A": 1.41, "neighbours_A": {"Ir": [2.58, 2.59, 2.73, 2.74, 2.8, 2.85, 2.93, 3.01, 3.2]}, "next_atom_beyond_those_A": 3.41, "Voronoi_volume_A3": 18.1, "from_the_nearest_Ir_site_A": 1.21, "Bader_charge_e": 1.66}, "Ir_atom_farthest_off_a_site": {"height_A": 0.92, "neighbours_A": {"Ir": [2.52, 2.52, 2.54, 2.56, 2.58, 2.7, 2.79, 2.86, 3.07], "Y": [2.8]}, "next_atom_beyond_those_A": 3.57, "Voronoi_volume_A3": 15.0, "from_the_nearest_Ir_site_A": 1.77}, "Y_to_that_A": 2.8, "host_atoms_well_off_their_sites": 3, "over_the_lowest_form_eV": {"r²SCAN": 2.09}}, {"form": "E", "Y": {"height_A": 0.78, "neighbours_A": {"Ir": [2.59, 2.79, 2.82, 2.83, 2.83, 2.89, 2.94, 2.95, 3.12, 3.35]}, "next_atom_beyond_those_A": 3.43, "Voronoi_volume_A3": 19.0, "from_the_nearest_Ir_site_A": 0.87, "Bader_charge_e": 1.72}, "Ir_atom_farthest_off_a_site": {"height_A": 0.12, "neighbours_A": {"Ir": [2.42, 2.55, 2.59, 2.6, 2.67, 2.67, 2.75, 2.88, 2.88], "Y": [2.89]}, "next_atom_beyond_those_A": 3.57, "Voronoi_volume_A3": 14.9, "from_the_nearest_Ir_site_A": 1.53}, "Y_to_that_A": 2.89, "host_atoms_well_off_their_sites": 4, "over_the_lowest_form_eV": {"r²SCAN": 2.86}}, {"form": "F", "Y": {"height_A": 0.55, "neighbours_A": {"Ir": [2.61, 2.7, 2.78, 2.79, 2.8, 2.86, 2.87, 2.97, 3.09, 3.18, 3.3]}, "next_atom_beyond_those_A": 3.35, "Voronoi_volume_A3": 17.6, "from_the_nearest_Ir_site_A": 0.37, "Bader_charge_e": 1.69}, "Ir_atom_farthest_off_a_site": {"height_A": 1.15, "neighbours_A": {"Ir": [2.5, 2.56, 2.57, 2.58, 2.6, 2.65, 2.73, 2.81, 2.83, 2.99]}, "next_atom_beyond_those_A": 3.44, "Voronoi_volume_A3": 14.9, "from_the_nearest_Ir_site_A": 1.59}, "Y_to_that_A": 3.44, "host_atoms_well_off_their_sites": 6, "over_the_lowest_form_eV": {"r²SCAN": 2.95}}], "lowest_form_over_the_lowest_state_of_Y_here_eV": {"r²SCAN": 1.37, "PBEsol": 1.43, "RPBE": 1.24}, "main_hops": [{"hop": 1, "between_forms": ["F", "one that isn't listed"], "atoms_that_move_A": [["Ir", 1.49], ["Ir", 1.38]], "Ir_at_the_top": {"height_A": 1.54, "neighbours_A": {"Ir": [2.49, 2.5, 2.56, 2.61, 2.62, 2.64, 2.7, 2.87]}, "next_atom_beyond_those_A": 3.31, "Voronoi_volume_A3": 15.7, "Bader_charge_e": 0.0}, "top_over_the_lowest_form_eV": {"r²SCAN": 3.09}}, {"hop": 2, "between_forms": ["F", "C"], "atoms_that_move_A": [["Y", 1.89], ["Ir", 1.84], ["Ir", 0.91]], "Y_at_the_top": {"height_A": 0.59, "neighbours_A": {"Ir": [2.63, 2.65, 2.8, 2.83, 2.87, 2.92, 2.93, 3.13, 3.19, 3.19]}, "next_atom_beyond_those_A": 3.5, "Voronoi_volume_A3": 18.7, "Bader_charge_e": 1.71}, "top_over_its_two_ends_eV": {"r²SCAN": [0.2, 1.19]}, "top_over_the_lowest_form_eV": {"r²SCAN": 3.15}}, {"hop": 3, "between_forms": ["E", "D"], "atoms_that_move_A": [["Ir", 2.24], ["Y", 2.23], ["Ir", 1.48], ["Ir", 1.11]], "Y_at_the_top": {"height_A": 1.33, "neighbours_A": {"Ir": [2.54, 2.62, 2.71, 2.77, 2.89, 2.95, 2.95, 3.02, 3.02, 3.2]}, "next_atom_beyond_those_A": 3.32, "Voronoi_volume_A3": 17.6, "Bader_charge_e": 1.66}, "top_over_its_two_ends_eV": {"r²SCAN": [0.68, 1.45]}, "top_over_the_lowest_form_eV": {"r²SCAN": 3.54}}], "lowest_route_along_[001]": {"highest_hop": 2, "migration_barrier_eV": {"r²SCAN": 3.15, "PBEsol": 3.19, "RPBE": 2.88}}, "lowest_route_along_[1-30]": {"highest_hop": 3, "migration_barrier_eV": {"r²SCAN": 3.54, "PBEsol": 3.56, "RPBE": 3.27}}}], "result": {"in the perfect crystal": {"carried_in_r²SCAN_by": "Y in place of Ir, with one Ir vacancy", "activation_energy_eV": {"r²SCAN": 3.69, "PBEsol": 4.06, "RPBE": 3.46}}, "along [001]": {"carried_in_r²SCAN_by": "Y in place of Ir, with one Ir vacancy", "activation_energy_eV": {"r²SCAN": 4.24, "PBEsol": 4.5, "RPBE": 3.94}}, "along [1-30]": {"carried_in_r²SCAN_by": "Y in place of Ir, with one Ir vacancy", "activation_energy_eV": {"r²SCAN": 4.28, "PBEsol": 4.62, "RPBE": 3.96}}, "segregation_energy_eV_negative_if_bound": {"r²SCAN": -2.56, "PBEsol": -2.55, "RPBE": -2.4}, "easiest_top_over_the_lowest_state_in_the_perfect_crystal_eV": {"r²SCAN": 1.68, "PBEsol": 1.95, "RPBE": 1.54}, "easiest_direction_less_the_perfect_crystal_eV": {"r²SCAN": 0.55, "PBEsol": 0.44, "RPBE": 0.48}, "agreement": "The methods agree on the sign. In r²SCAN, PBEsol and RPBE the activation energy is higher along the boundary. They span 0.11 eV, or 20% of the largest.", "with_the_segregation_energy_counted": {"about": "That difference plus the segregation energy is the change in the activation energy of the flux of Y, while it's dilute and in equilibrium with the perfect crystal. A strongly bound one soon fills its sites, and then gains less.", "easiest_direction_less_the_perfect_crystal_eV": {"r²SCAN": -2.01, "PBEsol": -2.11, "RPBE": -1.92}, "agreement": "The methods agree on the sign. In r²SCAN, PBEsol and RPBE that flux has a lower activation energy along the boundary. They span 0.19 eV, or 9% of the largest."}, "log10_rates": {"about": "The common logarithm of (kT/h) exp(−E/kT), per second, with that activation energy as E. The prefactor is assumed, and entropies and correlation are left out, so it may be off by a few powers of ten.", "at_100_C": {"easiest direction": {"r²SCAN": -44.4, "PBEsol": -47.9, "RPBE": -40.3, "spread": 7.6}, "perfect crystal": {"r²SCAN": -36.9, "PBEsol": -41.9, "RPBE": -33.8, "spread": 8.1}}, "at_400_C": {"easiest direction": {"r²SCAN": -18.6, "PBEsol": -20.5, "RPBE": -16.4, "spread": 4.1}, "perfect crystal": {"r²SCAN": -14.5, "PBEsol": -17.2, "RPBE": -12.8, "spread": 4.4}}}}, "structures": {"of": "Y in place of Ir, with one Ir vacancy, at the boundary, relaxed in r²SCAN", "cell_A": [[7.69, 6.0794, 0.0], [-7.69, 6.0794, 0.0], [0.0, 0.0, 27.5599]], "boundary_at_z_A": 13.78, "symbols": "Ir Ir Ir Ir Ir Ir Ir Ir Ir Ir Ir Ir Ir Ir Ir Ir Ir Ir Ir Ir Ir Ir Ir Ir Ir Ir Ir Ir Ir Ir Ir Ir Ir Ir Ir Ir Ir Ir Ir Ir Ir Ir Ir Ir Ir Ir Ir Ir Ir Ir Ir Ir Ir Ir Ir Ir Ir Ir Ir Ir Ir Ir Ir Ir Ir Ir Ir Ir Ir Ir Ir Ir Ir Ir Ir Ir Ir Ir Ir Ir Ir Ir Ir Ir Ir Ir Ir Ir Ir Ir Ir Ir Ir Ir Ir Ir Ir Ir Ir Ir Ir Ir Ir Ir Ir Ir Ir Ir Ir Ir Ir Ir Ir Ir Ir Ir Ir Ir Ir Ir Ir Ir Ir Ir Ir Ir Ir Ir Ir Ir Ir Ir Ir Ir Ir Ir Ir Ir Ir Ir Ir Ir Ir Ir Ir Ir Ir Ir Ir Ir Ir Ir Ir Ir Ir Ir Ir Ir Ir Ir Ir Ir Ir Ir Ir Ir Ir Ir Ir Ir Ir Ir Ir Ir Y", "lowest_form_A": [[-0.96, 8.61, 0.59], [-2.88, 6.67, 1.09], [-0.96, 10.94, 1.81], [-0.96, 7.9, 25.75], [-2.88, 9.71, 26.47], [-0.96, 11.64, 26.97], [2.88, 2.53, 0.59], [0.96, 0.59, 1.09], [2.88, 4.87, 1.81], [2.88, 1.83, 25.75], [0.96, 3.63, 26.47], [2.88, 5.57, 26.97], [2.88, 8.61, 0.59], [0.96, 6.67, 1.09], [2.88, 10.94, 1.81], [2.88, 7.9, 25.75], [0.96, 9.71, 26.47], [2.88, 11.64, 26.97], [6.73, 8.61, 0.59], [4.81, 6.67, 1.09], [6.73, 10.94, 1.81], [6.73, 7.9, 25.75], [4.81, 9.71, 26.47], [6.73, 11.64, 26.97], [-2.88, 9.09, 2.31], [-0.96, 7.29, 2.91], [-2.89, 11.5, 3.54], [-0.96, 9.69, 4.18], [-2.88, 7.87, 4.75], [-0.97, 12.11, 5.37], [-2.89, 10.29, 5.99], [-0.97, 8.44, 6.6], [-2.89, 6.65, 7.18], [-0.99, 10.88, 7.8], [-2.88, 9.08, 8.43], [-0.96, 7.22, 9.03], [-0.98, 9.68, 10.25], [-2.88, 7.82, 10.86], [-0.96, 5.95, 11.39], [-2.91, 10.31, 11.83], [-2.99, 6.34, 13.16], [-3.01, 9.88, 14.32], [-0.96, 11.64, 14.88], [-2.88, 7.4, 15.5], [-0.97, 9.25, 16.04], [-2.88, 11.02, 16.72], [-0.96, 6.8, 17.27], [-2.87, 8.6, 17.94], [-0.96, 10.41, 18.55], [-2.88, 6.15, 19.12], [-0.96, 7.96, 19.74], [-2.88, 9.79, 20.38], [-0.96, 11.59, 20.96], [-2.88, 7.34, 21.58], [-0.96, 9.15, 22.2], [-2.88, 10.98, 22.8], [-0.96, 6.7, 23.37], [-2.88, 8.51, 24.02], [-0.96, 10.36, 24.64], [-2.88, 12.15, 25.24], [0.96, 3.0, 2.32], [2.89, 1.21, 2.91], [0.96, 5.43, 3.54], [2.88, 3.61, 4.18], [0.96, 1.78, 4.75], [2.88, 6.03, 5.36], [0.97, 4.21, 5.97], [2.89, 2.36, 6.59], [0.97, 0.57, 7.17], [2.91, 4.78, 7.82], [0.96, 2.96, 8.4], [2.87, 1.14, 8.99], [0.98, 5.4, 9.57], [2.9, 3.58, 10.2], [0.96, 1.7, 10.85], [2.87, -0.05, 11.39], [0.95, 4.12, 11.91], [2.9, 2.33, 12.71], [0.95, 0.42, 13.18], [0.96, 3.63, 14.35], [2.85, 5.6, 14.94], [0.96, 1.29, 15.57], [2.88, 3.14, 16.1], [0.94, 4.95, 16.7], [2.88, 0.72, 17.32], [0.96, 2.52, 17.96], [2.88, 4.32, 18.53], [0.96, 0.08, 19.15], [2.89, 1.88, 19.76], [0.96, 3.72, 20.38], [2.88, 5.51, 20.95], [0.96, 1.27, 21.58], [2.88, 3.07, 22.2], [0.96, 4.9, 22.8], [2.88, 0.63, 23.37], [0.96, 2.43, 24.02], [2.88, 4.28, 24.64], [0.96, 6.07, 25.24], [0.96, 9.08, 2.31], [2.88, 7.29, 2.91], [0.96, 11.51, 3.54], [2.87, 9.69, 4.19], [0.96, 7.86, 4.75], [2.88, 12.11, 5.35], [0.95, 10.29, 5.97], [2.88, 8.44, 6.59], [0.96, 6.64, 7.17], [2.87, 10.86, 7.79], [0.95, 9.04, 8.41], [2.91, 7.18, 8.99], [0.92, 11.46, 9.56], [2.87, 9.64, 10.21], [0.94, 7.8, 10.87], [2.91, 6.0, 11.35], [1.01, 10.25, 11.93], [2.85, 8.44, 12.7], [1.09, 6.37, 13.16], [1.08, 9.83, 14.38], [2.9, 11.68, 14.94], [0.96, 7.39, 15.52], [2.91, 9.22, 16.11], [0.96, 11.03, 16.73], [2.88, 6.79, 17.33], [0.95, 8.6, 17.94], [2.89, 10.4, 18.54], [0.95, 6.15, 19.13], [2.88, 7.96, 19.76], [0.96, 9.8, 20.38], [2.89, 11.59, 20.95], [0.96, 7.34, 21.58], [2.88, 9.15, 22.2], [0.96, 10.98, 22.8], [2.88, 6.71, 23.37], [0.96, 8.51, 24.02], [2.89, 10.36, 24.64], [0.96, 12.15, 25.24], [4.81, 9.07, 2.34], [6.73, 7.28, 2.92], [4.8, 11.5, 3.54], [6.74, 9.69, 4.19], [4.8, 7.86, 4.77], [6.73, 12.11, 5.35], [4.8, 10.3, 5.98], [6.73, 8.43, 6.59], [4.8, 6.62, 7.22], [6.73, 10.86, 7.79], [4.8, 9.02, 8.4], [6.71, 7.19, 9.01], [4.8, 11.48, 9.57], [6.73, 9.6, 10.2], [4.8, 7.74, 10.81], [6.7, 5.98, 11.42], [4.81, 10.17, 11.9], [6.72, 8.44, 12.69], [4.79, 6.51, 13.17], [4.81, 9.71, 14.35], [6.74, 11.64, 14.85], [4.8, 7.37, 15.57], [6.73, 9.21, 16.09], [4.82, 11.03, 16.69], [6.73, 6.78, 17.32], [4.81, 8.6, 17.96], [6.73, 10.4, 18.53], [4.8, 6.16, 19.15], [6.73, 7.96, 19.76], [4.8, 9.79, 20.38], [6.73, 11.59, 20.95], [4.8, 7.35, 21.58], [6.73, 9.15, 22.2], [4.81, 10.98, 22.8], [6.73, 6.7, 23.37], [4.81, 8.51, 24.02], [6.73, 10.36, 24.65], [4.81, 12.15, 25.24], [-0.97, 8.32, 13.14]], "top_of_the_easiest_route_A": [[-0.96, 8.61, 0.59], [-2.88, 6.67, 1.09], [-0.96, 10.94, 1.81], [-0.96, 7.9, 25.75], [-2.88, 9.71, 26.47], [-0.96, 11.64, 26.97], [2.88, 2.53, 0.59], [0.96, 0.59, 1.09], [2.88, 4.87, 1.81], [2.88, 1.83, 25.75], [0.96, 3.63, 26.47], [2.88, 5.57, 26.97], [2.88, 8.61, 0.59], [0.96, 6.67, 1.09], [2.88, 10.94, 1.81], [2.88, 7.9, 25.75], [0.96, 9.71, 26.47], [2.88, 11.64, 26.97], [6.73, 8.61, 0.59], [4.81, 6.67, 1.09], [6.73, 10.94, 1.81], [6.73, 7.9, 25.75], [4.81, 9.71, 26.47], [6.73, 11.64, 26.97], [-2.88, 9.1, 2.31], [-0.96, 7.3, 2.91], [-2.88, 11.53, 3.55], [-0.95, 9.71, 4.18], [-2.88, 7.9, 4.75], [-0.94, 12.15, 5.36], [-2.87, 10.34, 5.96], [-0.95, 8.48, 6.59], [-2.87, 6.69, 7.19], [-0.93, 10.93, 7.77], [-2.87, 9.12, 8.4], [-0.95, 7.27, 9.02], [-2.79, 11.48, 9.73], [-0.85, 9.74, 10.07], [-0.93, 5.94, 11.41], [-2.93, 12.72, 13.2], [-1.55, 8.71, 13.72], [-2.8, 6.31, 13.27], [-4.02, 10.17, 12.89], [-1.05, 11.5, 14.83], [-2.94, 7.38, 15.54], [-1.0, 9.16, 16.19], [-2.93, 10.95, 16.72], [-1.01, 6.72, 17.33], [-2.92, 8.54, 17.97], [-0.99, 10.35, 18.56], [-2.92, 6.1, 19.13], [-0.99, 7.91, 19.76], [-2.9, 9.75, 20.39], [-0.98, 11.56, 20.97], [-2.9, 7.31, 21.58], [-0.98, 9.13, 22.21], [-2.9, 10.95, 22.8], [-0.98, 6.68, 23.37], [-2.89, 8.49, 24.02], [-0.96, 10.34, 24.65], [-2.89, 12.14, 25.25], [0.97, 3.01, 2.31], [2.89, 1.22, 2.91], [0.96, 5.44, 3.54], [2.89, 3.63, 4.19], [0.98, 1.82, 4.75], [2.89, 6.07, 5.36], [0.98, 4.24, 5.98], [2.9, 2.4, 6.61], [0.97, 0.61, 7.16], [2.92, 4.84, 7.8], [0.98, 3.02, 8.41], [2.91, 1.21, 9.05], [0.95, 5.47, 9.55], [2.84, 3.71, 10.22], [0.99, 1.78, 10.88], [2.84, -0.07, 11.52], [1.02, 4.22, 12.0], [2.8, 1.78, 13.68], [0.67, 0.36, 13.07], [0.9, 3.6, 14.4], [2.85, 5.52, 14.9], [0.88, 1.2, 15.49], [2.85, 3.08, 16.1], [0.95, 4.88, 16.73], [2.84, 0.64, 17.31], [0.94, 2.44, 17.94], [2.86, 4.26, 18.55], [0.93, 0.01, 19.14], [2.86, 1.83, 19.75], [0.94, 3.67, 20.38], [2.86, 5.48, 20.97], [0.94, 1.23, 21.59], [2.87, 3.04, 22.2], [0.95, 4.87, 22.8], [2.87, 0.61, 23.37], [0.95, 2.42, 24.02], [2.88, 4.26, 24.65], [0.96, 6.06, 25.24], [0.96, 9.1, 2.31], [2.89, 7.3, 2.91], [0.97, 11.52, 3.53], [2.89, 9.71, 4.18], [0.97, 7.9, 4.75], [2.9, 12.15, 5.35], [0.98, 10.33, 5.96], [2.92, 8.48, 6.58], [0.99, 6.68, 7.14], [2.91, 10.93, 7.79], [1.01, 9.09, 8.36], [2.9, 7.26, 9.0], [1.02, 11.56, 9.57], [2.89, 9.69, 10.21], [0.91, 7.84, 10.84], [2.88, 6.12, 11.44], [0.96, 10.25, 11.91], [2.82, 8.53, 12.66], [0.89, 6.64, 13.18], [0.92, 9.63, 14.37], [2.82, 11.53, 14.85], [0.93, 7.3, 15.6], [2.85, 9.12, 16.11], [0.92, 10.96, 16.71], [2.85, 6.7, 17.34], [0.92, 8.54, 17.97], [2.85, 10.35, 18.54], [0.94, 6.09, 19.16], [2.85, 7.92, 19.77], [0.94, 9.75, 20.39], [2.86, 11.54, 20.96], [0.94, 7.31, 21.59], [2.87, 9.12, 22.21], [0.95, 10.95, 22.81], [2.87, 6.68, 23.38], [0.95, 8.49, 24.02], [2.88, 10.34, 24.65], [0.96, 12.14, 25.25], [4.81, 9.09, 2.32], [6.73, 7.3, 2.9], [4.81, 11.52, 3.54], [6.74, 9.7, 4.2], [4.82, 7.89, 4.76], [6.74, 12.15, 5.35], [4.81, 10.33, 5.98], [6.76, 8.49, 6.59], [4.83, 6.68, 7.23], [6.73, 10.92, 7.8], [4.83, 9.08, 8.4], [6.78, 7.26, 9.06], [4.8, 11.55, 9.61], [6.76, 9.66, 10.23], [4.85, 7.81, 10.85], [6.12, 4.77, 12.21], [4.82, 10.24, 11.9], [6.75, 8.52, 12.67], [4.78, 9.62, 14.34], [6.74, 11.56, 14.92], [4.77, 7.3, 15.61], [6.69, 9.15, 16.1], [4.75, 10.96, 16.68], [6.7, 6.72, 17.32], [4.78, 8.55, 17.96], [6.69, 10.35, 18.53], [4.78, 6.1, 19.15], [6.72, 7.92, 19.75], [4.78, 9.75, 20.38], [6.7, 11.55, 20.95], [4.79, 7.3, 21.58], [6.71, 9.12, 22.2], [4.79, 10.95, 22.8], [6.72, 6.69, 23.38], [4.8, 8.5, 24.02], [6.72, 10.34, 24.64], [4.8, 12.14, 25.24], [-2.84, 8.12, 11.2]]}, "run_times": ["search for forms and paths on the learned potential PET-MAD, 26 runs (107 to 177 atoms): 2 to 3,059 s each on 8 vCPUs (AMD EPYC, Intel Xeon).", "search for forms and paths on the learned potential PET-MAD, 2 runs (175 to 177 atoms): 4,212 to 7,605 s each on 16 vCPUs (AMD EPYC, Intel Xeon).", "force constants on the learned potential PET-MAD, from which DFT's optimiser starts, 27 runs (175 to 177 atoms): 54 to 407 s each on 8 vCPUs (AMD EPYC, Intel Xeon).", "r²SCAN relaxations of forms, paths and saddles in the DFT code, 30 runs (175 to 177 atoms): 21 to 323 s each on one H100.", "r²SCAN single point, with a search for lower electronic states, in the DFT code, 27 runs (107 to 177 atoms): 41 to 90 s each on one H100.", "PBEsol stresses of the perfect crystal, for its lattice, in the DFT code (1 atoms): 5 s on 16 vCPUs (AMD EPYC).", "PBEsol single point, with a search for lower electronic states, in the DFT code, 9 runs (175 to 177 atoms): 28 to 35 s each on one H100.", "RPBE stresses of the perfect crystal, for its lattice, in the DFT code (1 atoms): 5 s on 16 vCPUs (AMD EPYC).", "RPBE single point, with a search for lower electronic states, in the DFT code, 9 runs (175 to 177 atoms): 28 to 35 s each on one H100.", "r²SCAN single point, with a search for lower electronic states, in the DFT code, 2 runs (108 to 176 atoms): 49 to 62 s each on one H200.", "PBEsol single point, with a search for lower electronic states, in the DFT code (176 atoms): 26 s on one H200.", "RPBE single point, with a search for lower electronic states, in the DFT code (176 atoms): 26 s on one H200.", "r²SCAN relaxations of forms, paths and saddles in the DFT code, 5 runs (107 to 108 atoms): 357 to 1,342 s each on 8 vCPUs (AMD EPYC 9755).", "PBEsol single point, with a search for lower electronic states, in the DFT code, 4 runs (107 to 108 atoms): 218 to 273 s each on 8 vCPUs (AMD EPYC, AMD EPYC 9755).", "RPBE single point, with a search for lower electronic states, in the DFT code, 4 runs (107 to 108 atoms): 253 to 452 s each on 8 vCPUs (AMD EPYC, AMD EPYC 9755)."]}